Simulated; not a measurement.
{"formula": "Yb2CdPb", "space_group": "Fm-3m", "property": "optical response and colour of a metal", "method": {"name": "r²SCAN", "program": "dft", "known_error": "In our tests on 21 metals, its reflectance near 633 nm missed the measured one by 4 percentage points in the median, but by 19 to 28 in copper, TiN and AuAl₂, and in an earlier test by 38 in VN."}, "notes": ["The spectrum is that of independent particles, without local fields or spin–orbit coupling. The free electrons' damping isn't calculated, but taken as 0.1 eV. The transitions between bands are smeared by 0.1 eV, and their lifetimes, which would smooth peaks and dips, are left out.", "A reflectance is a flat surface's at normal incidence, and the colour is that of its mirror reflection in daylight. They and ε are means over polarisations. The film is free-standing and has that mean ε, and the sunlight is AM1.5G. The sphere is far smaller than the wavelength, and a value for a range is a mean over photon energy. The dip is the lowest clear local minimum from 390 to 750 nm, and its place is only rough.", "Correlation, which makes the electrons of a narrow f band heavier, is left out, so the real plasma energies are probably lower. r²SCAN misplaces the f levels of Yb, so the transitions from or to them are unreliable.", "The lowest plasmon is taken as the first energy at which ε₁ rises through zero with an ε₂ under 2, or under 5 if that zero is sharp. The strongest peak of energy loss can lie far higher. Over 8 eV ε₁ often grazes zero, so the plasmon can be many eV wide, and another zero could have counted. Its energy hasn't been tested against measurement.", "The remaining notes are on the crystal's structure and ground state.", "r²SCAN binds trivalent Yb too weakly, by about 0.6 eV for each Yb atom beyond its usual error, and divalent YbCl₂ by 0.4, in our tests against measurement. It also puts Yb's filled 4f levels too high, which narrows the gap of a compound of divalent Yb or closes it."], "caution": "The crystal's structure or ground state is in some doubt; see the notes after the results.", "values": {"unscreened_plasma_energy_of_free_electrons_eV": 3.33, "lowest_plasmon_eV": 9.41, "interband_onset_eV": null, "reflectance_percent": {"450 nm": 62, "550 nm": 54, "633 nm": 56, "650 nm": 58}, "permittivity_at_633_nm": {"ε1": -4.0, "ε2": 17}, "dip_in_reflectance": {"wavelength_nm": 540, "reflectance_percent": 54}, "interband_ε2": {"0.5 eV": 52, "0.75 eV": 46, "1 eV": 40, "1.25 eV": 32, "1.5 eV": 35, "2 eV": 17, "3 eV": 11, "5 eV": 3.4}, "plasmonic_quality_−ε1/ε2_at_633_nm": 0.24, "colour_CIELAB": {"L*": 79, "a*": 4, "b*": -7, "C*": 8}, "sunlight_absorbed_by_an_opaque_piece_percent": 38, "daylight_through_a_10_nm_film_percent": 24, "absorption_of_a_small_sphere_in_water_um2_per_um3": {"400 to 700 nm": 14, "700 to 1350 nm": 4.5}, "mean_interband_ε2_from_800_to_2500_nm": 40}, "structure": {"cell": {"a": 7.588}, "sites": [["Yb", "8c", 0.25, 0.25, 0.25], ["Cd", "4a", 0, 0, 0], ["Pb", "4b", 0.5, 0.5, 0.5]], "relaxed_in": "r²SCAN", "starting_structure": "a calculated one from the Alexandria database"}, "ground_state": {"method": "r²SCAN", "program": "dft", "energy_above_hull_meV_per_atom": 0, "magnetic_order": "none"}, "notes_on_the_results": {"notes": ["The mean ε₁ first rises through zero at 0.88 eV, but with an ε₂ of 43 that is too damped to count as a plasmon. The lowest zero that is sharp, or has little loss, is the plasmon at 9.41 eV.", "Up to 8 eV, the mean ε₂ of the transitions between bands has a local peak of 4.8 at 5.9 eV. It is already over 1 at 0.3 eV, the lowest energy that is looked at, so no onset is given. A clear window, in which it stays under 1 just above the plasmon, is looked for only where the plasmon lies under 5 eV.", "Between 0.5 and 5 eV, a small sphere of it in water absorbs with its most prominent peak at 4.96 eV, where its cross-section for each volume is 125 μm² per μm³ and ε is −1.9 + 3.5i. The sphere's plasmon needs ε₁ near −3.5 and a small ε₂.", "The remaining notes are on the crystal's structure and ground state.", "Spin–orbit coupling takes the ground state's density of states at the Fermi level from 0.47 to 0.77 per eV per atom. So large a change may come from a sharp peak, and is then unreliable."]}, "run_times": {"this_property": ["r²SCAN single point with independent-particle optics (4 atoms, 8×8×8 k-mesh, 83 bands, k·p interpolation between the k-points): 42 s on 4 vCPUs (Intel Xeon)."]}}